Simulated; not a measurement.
{"film": "amorphous WO₃", "gas": "He", "method": "Plane-wave PAW DFT in VASP 6.6.1, at Γ, in fixed periodic cells with one neutral molecule or atom of the gas. The learned potential PET-MAD-S 1.6, with D3, proposed the sites and paths, and chose the optimiser's steps. Any structure here was then relaxed on r²SCAN+rVV10's own forces, with a cutoff of 400 eV and VASP's standard PAW datasets for most non-metals. Those settings also gave the vibrations, and leave multiple bonds such as N₂'s about 1% too long. Energies are single points at those structures, with more accurate datasets and a cutoff of 600 eV, in r²SCAN+rVV10, rev-vdW-DF2, PBE0-D3(BJ) and r²SCAN. The last lacks long-range dispersion, and any of them may prefer another site or path than the first's. Spin is assumed to be absent. Energies have no zero-point or thermal term, unless they say so.", "cells": "The film is modelled by 6 periodic cells, with no surface, which were chosen from 7 for a low energy and a wide gap. First the learned potential PET-MAD-S 1.6 quenched them from the melt at a median of about 70 K/ps, with springs to keep hot anions from pairing. r²SCAN, in an earlier build of our DFT code, then aged each by keeping whichever of over 100 local disturbances lowered it, and r²SCAN+rVV10 relaxed it to zero stress. The cells that are wide enough to use are open ones, with large voids and many terminal O. This case tried 3 of them, with their atoms relaxed again in VASP.", "check_against_measurements": "This case has no verdict of its own. r²SCAN+rVV10's medians, with zero-point energy, were compared with measurements by marks that were set beforehand. For He, Ne, H₂, O₂, Ar and N₂ in plain, melt-quenched amorphous SiO₂ they're 0.07 eV from silica glass's heats of solution on average, and five bind too strongly. That passes the mark of 0.1 eV, but is 64% of their mean size, so it shows little more than that they're small. SiO₂ of ordinary density that was built by bond switching does the same.", "known_errors": "These are in r²SCAN+rVV10, with percentages of the values' mean size. A case's cells scatter by 0.12 eV (33%) on average, as a standard deviation, so a median of five is itself rough. In cells of 22 films, nearly all of light elements, eight k-points, relaxing at the final settings, or single points in a second code (our DFT code) each moved the value by at most 0.006 eV (under 2%) on average, as did eight copies of the cell with one molecule, in the learned potential. A harder search from another seed found a site more than 0.05 eV lower in 1 of 30 cells, by 0.38 eV (57% of that one).", "film_alone": {"atoms_in_a_cell": {"O": 81, "W": 27}, "density_g_per_cm3": 4.88, "median_gap_at_Γ_eV": {"r²SCAN+rVV10": 2.69, "rev-vdW-DF2": 2.37, "PBE0-D3(BJ)": 4.42, "r²SCAN": 2.69}}, "definitions": "A cell's energy of solution is that of moving one molecule or atom from the vacuum to the lowest site found in that cell, and is negative where it binds. The gas has to stay whole, with no new covalent bond, though it may bind to a metal's ion, and H₂O, NH₃, HF and H₂ to any cation. The potential relaxed it from dozens of starts in each cell, and r²SCAN+rVV10 from the lowest few of those. A real film also has rare sites that cells so small lack, which could hold the first of a gas more tightly. The gas's vibrations are harmonic, with the film held. One whose force constant is negative or under 0.05 eV/Å² is listed as soft, and is raised to that wherever it's used. The film's strain energy is that of its atoms as they stand, with the gas taken away, minus the relaxed film's. Two of the film's atoms count as bonded up to 0.33 Å beyond their covalent radii's sum, but not a metal to a metal, Si or Ge, nor two cations that only share an edge. A bond is listed as broken or made only if their distance also changes by more than 0.5 Å.", "cells_with_a_value": 3, "median_energy_of_solution_eV": {"r²SCAN+rVV10": -0.02, "rev-vdW-DF2": -0.03, "PBE0-D3(BJ)": -0.04, "r²SCAN": 0.0}, "methods_with_dispersion_agree": {"on_the_sign": true, "spread_eV": 0.02}, "r²SCAN+rVV10's_median_with_the_gas's_zero-point_energy_eV": -0.01, "by_cell": {"cell 1": {"energy_above_the_free_gas_eV": {"r²SCAN+rVV10": -0.03, "rev-vdW-DF2": -0.04, "PBE0-D3(BJ)": -0.04, "r²SCAN": 0.0}, "r²SCAN+rVV10": {"zero-point_energy_above_the_free_gas's_eV": 0.01, "gas's_wavenumbers_per_cm": ["soft", "soft", 80], "nearest_contacts_Å": "He···O 3.02, He···O 3.16, He···O 3.19, He···O 3.28, He···O 3.31, He···O 3.59", "gas's_Bader_charge": 0.0, "from_its_centre_to_the_untouched_film's_nearest_atom_Å": 3.01, "film's_largest_move_Å": "O 0.01", "film's_strain_energy_eV": 0.0, "film's_bonds_changed": "none", "film's_atoms_within_4_Å_of_that_centre": "O -1.70 -2.46 0.38; O -3.01 0.50 -0.82; O -2.48 -0.33 1.97; O -0.75 -0.86 -3.07; O 0.66 -3.00 -1.24; O -1.23 3.31 -0.68; O 2.15 0.61 3.15; W -0.68 -3.78 -0.54; W -3.85 0.47 0.66; W -2.77 -2.14 1.90; O -3.08 2.21 1.28"}}, "cell 2": {"energy_above_the_free_gas_eV": {"r²SCAN+rVV10": -0.01, "rev-vdW-DF2": -0.02, "PBE0-D3(BJ)": -0.02, "r²SCAN": 0.0}, "r²SCAN+rVV10": {"zero-point_energy_above_the_free_gas's_eV": 0.01, "gas's_wavenumbers_per_cm": ["soft", "soft", "soft"], "nearest_contacts_Å": "He···O 3.58, He···O 3.60, He···O 3.68, He···O 3.75, He···O 4.02, He···O 4.33", "gas's_Bader_charge": 0.0, "from_its_centre_to_the_untouched_film's_nearest_atom_Å": 3.6, "film's_largest_move_Å": "W 0.47", "film's_strain_energy_eV": 0.0, "film's_bonds_changed": {"made": {"W–O": 1}}, "film's_atoms_within_4_Å_of_that_centre": "O -2.79 -0.38 2.21; O 2.92 0.92 1.89; O -3.03 2.08 -0.01; O 3.42 -0.61 -1.40"}}, "cell 3": {"energy_above_the_free_gas_eV": {"r²SCAN+rVV10": -0.02, "rev-vdW-DF2": -0.03, "PBE0-D3(BJ)": -0.04, "r²SCAN": -0.01}, "r²SCAN+rVV10": {"zero-point_energy_above_the_free_gas's_eV": 0.01, "gas's_wavenumbers_per_cm": ["soft", "soft", "soft"], "nearest_contacts_Å": "He···O 3.50, He···O 3.59, He···O 3.81, He···O 3.86, He···O 4.06, He···O 4.55", "gas's_Bader_charge": 0.0, "from_its_centre_to_the_untouched_film's_nearest_atom_Å": 3.51, "film's_largest_move_Å": "O 0.04", "film's_strain_energy_eV": 0.0, "film's_bonds_changed": "none", "film's_atoms_within_4_Å_of_that_centre": "O 0.08 2.42 -2.54; O -0.79 -3.39 0.90; O 2.60 1.20 2.52; O -3.80 -0.49 0.50"}}}, "notes_on_the_results": {"doubts": ["At cell 2's lowest site, the film has settled 0.07 eV below its first form, even with the gas taken out, so that energy counts from the settled film."]}, "run_times": ["r²SCAN+rVV10 relaxation and vibrations of the free gas, in VASP (1 atoms): 45 s on 16 vCPUs (AMD EPYC).", "single points in r²SCAN+rVV10, then rev-vdW-DF2, then r²SCAN, then PBE0-D3(BJ), in VASP, 11 runs (1 to 109 atoms): 185 to 8,681 s each on 16 vCPUs (AMD EPYC, Intel Xeon).", "r²SCAN+rVV10 relaxation of the film alone, in VASP, 5 runs (108 atoms): 935 to 4,191 s each on 16 vCPUs (AMD EPYC, Intel Xeon).", "the search for sites and paths with the learned potential PET-MAD-S 1.6, 3 runs (109 atoms): 2,024 to 3,312 s each on 16 vCPUs (AMD EPYC, Intel Xeon).", "r²SCAN+rVV10 relaxation of the gas at a site, in VASP, 12 runs (109 atoms): 551 to 7,274 s each on 16 vCPUs (AMD EPYC, Intel Xeon).", "r²SCAN+rVV10 search for the saddle at a top, in VASP, 44 runs (109 atoms): 792 to 23,276 s each on 16 vCPUs (AMD EPYC, Intel Xeon).", "r²SCAN+rVV10 relaxations from both sides of the highest top, in VASP, 3 runs (109 atoms): 1,690 to 6,097 s each on 16 vCPUs (AMD EPYC, Intel Xeon).", "single points in r²SCAN+rVV10, in VASP, 6 runs (108 atoms): 932 to 1,403 s each on 16 vCPUs (AMD EPYC).", "r²SCAN+rVV10 vibrations of the gas in the held film, in VASP, 6 runs (109 atoms): 639 to 3,293 s each on 16 vCPUs (AMD EPYC, Intel Xeon)."]}